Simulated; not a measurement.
{"formula": "CaB4O7", "space_group": "Pmn2_1", "property": "point defect", "of": {"defect": "Ge on B's site", "site": ["B", "4b", 0.1206, 0.6731, 0.4933]}, "method": {"name": "HSE06 supercell at one k-point, with the atoms held where r²SCAN left them after a search in PBEsol, and corrected for its size", "program": "VASP 6.6.1, with our DFT code for the band gap and the permittivities, and pydefect 0.10.1 for the correction"}, "notes": ["Only the nearest neighbours are listed, so longer bonds may be left out.", "The remaining notes are on the crystal's structure and ground state.", "A real form can lie above another if it is made at high pressure or temperature. DFT can also misrank two forms, as r²SCAN puts rutile above anatase, and hcp Co above bcc.", "The gap in r²SCAN is typically 20 to 30% too narrow, by our tests."], "caution": "Some of these results are doubtful; see the notes after them.", "structure": {"cell": {"a": 10.583, "b": 4.367, "c": 4.192}, "sites": [["Ca", "2a", 0, 0.1955, 0], ["B", "4b", 0.1206, 0.6731, 0.4933], ["B", "4b", 0.2493, 0.8218, 0.0164], ["O", "2a", 0, 0.7831, 0.6033], ["O", "4b", 0.1336, 0.7229, 0.1529], ["O", "4b", 0.1378, 0.3522, 0.5704], ["O", "4b", 0.2251, 0.8629, 0.6571]], "relaxed_in": "r²SCAN", "starting_structure": "a calculated one from the Materials Project"}, "values": {"host_band_gap_eV": 8.59, "stable_charges": [1, -1, -3], "transition_levels": [{"charges": "+1/-1", "above_valence_band_eV": 4.74, "below_conduction_band_eV": 3.85}, {"charges": "-1/-3", "above_valence_band_eV": 7.09, "below_conduction_band_eV": 1.5}]}, "ground_state": {"method": "r²SCAN", "program": "our DFT code", "energy_above_hull_meV_per_atom": 6, "magnetic_order": "none"}, "notes_on_the_results": {"notes": ["Charges from +1 to −3 were calculated, in a supercell of 120 atoms whose images lie 9.5 Å apart. There, at one mean-value k-point, away from Γ, VASP relaxed 21 defect structures with PBEsol, and then, with r²SCAN, the best at each charge that the defect held. A relaxation stops, often at its first step in the second functional, once it is predicted to gain under 4 meV more in the first or 8 meV in the second, and that gain is counted. One that runs out of steps may have up to 50 meV left. The size correction (after Kumagai and Oba) uses a static permittivity of 9.9 to 13.5 by axis. Of two sites it is on the one that is lowest at a charge of +1, by 0.13 eV in PBEsol. Its other charges were started only there, and on another site its levels may differ.", "VASP then ran HSE06 on five of the defect's structures and on the perfect cell, with the atoms held. Those are the states that were stable in r²SCAN or might become so, and the hybrid hasn't tested any other charge. The valence-band top is the perfect cell's highest level, moved by r²SCAN's step from its k-point to the true top, and the gap of 8.6 eV is HSE06's by our DFT code.", "As the Fermi level rises through the gap, the defect's charge goes from +1 to −1, then −3. (+1/−1) lies 4.74 eV above the valence-band top and 3.85 eV below the conduction-band bottom. It takes more than one electron at once (negative U), and there the charge 0 lies 0.82 eV higher. (−1/−3) lies 7.09 eV above the valence-band top and 1.50 eV below the conduction-band bottom. It takes more than one electron at once (negative U), and there the charge −2 lies 0.84 eV higher.", "Counting from the valence-band top, the study from r²SCAN's energies, in the same gap, has (+1/−1) at 4.79 eV; (−1/−3) at 7.08 eV.", "At a charge of +1, it has 4 O at 1.71 to 1.78 Å, where B had 4 O at 1.44 to 1.54 Å. At a charge of −1, it has 3 O at 1.78 to 1.86 Å, where B had 4 O at 1.44 to 1.54 Å (of which 1 O is now 2.96 Å away), and lies 1.1 Å off the site. At a charge of −3, it has 2 O at 1.83 to 1.97 Å and 1 B at 1.92 Å, where B had 4 O at 1.44 to 1.54 Å (of which 2 O are now 2.29 to 2.89 Å away), and lies 1.0 Å off the site, and one O atom has moved 1.2 Å away from the defect's site.", "HSE06 often makes so wide a gap too narrow, by a few tenths of an eV or, in the widest, by over 2 eV, so levels may lie further from one edge or both than is given, and one just inside the true gap may be missed.", "The remaining notes are on the crystal's structure and ground state.", "The crystal lies 6 meV per atom above another structure of this formula, one from the Materials Project in space group P2_1/c."], "on_the_method": {"known_error": "Twenty donors' levels were 0.13 eV from measured ones on average, but the eight deeper than 0.1 eV were 0.3 off and the worst 1.2."}}, "run_times": {"this_property": ["Our DFT code, r²SCAN single point (24 atoms, 60 k-points): 12 s on 4 vCPUs (AMD EPYC).", "Our DFT code, HSE06 single point with band energies (24 atoms, 36 k-points, bands at 2 k-points): 41 s on 16 vCPUs (AMD EPYC).", "Our DFT code, r²SCAN single point with band energies (24 atoms, 147 k-points, bands at 4 k-points): 20 s on 4 vCPUs (AMD EPYC).", "Our DFT code, r²SCAN DFPT Γ-point phonons, permittivity and Born charges with their ground state (24 atoms, 60 k-points, further k-points of its own for the field's response): 46 s on 16 vCPUs (AMD EPYC).", "pydefect, finite-size charge corrections, 26 runs: 2 to 3 s each on 4 vCPUs (AMD EPYC), summing to 64 s.", "Its runs, timed or not, include those on the perfect crystal, and the semilocal search for the defect's structures."]}}